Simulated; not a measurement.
{"formula": "Ti4Mn3Ga", "space_group": "Pmmm", "property": "relaxed structure and formation energy", "method": {"name": "r²SCAN", "program": "dft", "known_error": "On magnetic metals in our tests, it missed measured formation enthalpies by 0.08 eV per atom and volumes by 2% on average. Its competing phases and elements may have used any of our builds. Put on one zero, their energies agreed within 0.13 meV per atom in nine of ten, but about one magnetic run in fifty ended in another state."}, "notes": ["A learned potential took the relaxation's first steps, and DFT finished it. No distortion of lower symmetry was looked for, except any that an order of spins or orbitals brings, so the crystal may be unstable against one.", "In our tests the cohesive energies of 22 transition metals missed by 0.4 eV per atom on average, and a compound carries its elements' errors in proportion.", "The states at the Fermi level are averaged over about 0.1 eV.", "A label such as Ti1 counts that element's sites, in the structure's order.", "The formation energy is relative to ω-Ti (lower in r²SCAN than its usual form), antiferromagnetic δ-Mn (lower in r²SCAN than its usual form) and α-Ga.", "r²SCAN can give a metal moments that are too large, or that the real one lacks, and can choose the wrong order."], "caution": "Some of these results are doubtful; see the notes after them.", "values": {"formation_energy_eV_per_atom": -0.221, "energy_above_hull_meV_per_atom": 34, "cohesive_energy_eV_per_atom": 4.13, "band_gap_eV": 0.0, "states_at_fermi_level_per_eV_per_atom": 0.78, "unenhanced_sommerfeld_coefficient_mJ_per_K2_per_mol_of_atoms": 1.83, "density_g_per_cm3": 6.12, "volume_Å3_per_atom": 14.45, "magnetic_order": "ferrimagnetic", "kind_of_order_is_decided_in_this_method": false, "net_moment_μB_per_formula_unit": 2.31, "dimensions_of_bonding": 3, "is_polar": false, "nearest_neighbours_Å": {"Ti–Mn": 2.53, "Ti–Ga": 2.69}, "neighbours": {"Ti1": "8 Mn (4 at 2.62 and 4 at 2.69 Å) and 6 Ti (4 at 2.97 and 2 at 3.09 Å)", "Ti2": "4 Mn at 2.63 Å, 4 Ga at 2.69 Å and 6 Ti (2 at 3.09 and 4 at 3.15 Å)", "Ti3": "6 Mn (2 at 2.53 and 4 at 2.69 Å), 2 Ga at 2.73 Å and 6 Ti (2 at 2.97, 2 at 3.09 and 2 at 3.15 Å)", "Mn1": "8 Ti (4 at 2.53 and 4 at 2.69 Å) and 6 Mn (4 at 3.06 and 2 at 3.09 Å)", "Mn2": "8 Ti (2 at 2.62, 2 at 2.63 and 4 at 2.69 Å), 4 Mn (2 at 3.06 and 2 at 3.09 Å) and 2 Ga at 3.06 Å", "Ga": "8 Ti (4 at 2.69 and 4 at 2.73 Å), 4 Mn at 3.06 Å and 2 Ga at 3.09 Å"}, "lowest_mixture_of_other_formulas": [{"formula": "TiMn", "space_group": "Pm-3m", "share_of_atoms": 0.5, "formation_energy_eV_per_atom": -0.124, "structure_is_by_analogy": true}, {"formula": "Ti2MnGa", "space_group": "F-43m", "share_of_atoms": 0.5, "formation_energy_eV_per_atom": -0.387, "structure_is_from": "the Materials Project"}], "energy_above_that_mixture_meV_per_atom": 34}, "structure": {"cell": {"a": 3.09, "b": 4.403, "c": 8.497}, "sites": [["Ti", "1a", 0, 0, 0], ["Ti", "1c", 0, 0, 0.5], ["Ti", "2r", 0, 0.5, 0.2354], ["Mn", "1f", 0.5, 0.5, 0], ["Mn", "2s", 0.5, 0, 0.2496], ["Ga", "1h", 0.5, 0.5, 0.5]], "relaxed_in": "r²SCAN", "before_relaxation": {"source": "a calculated one from the Alexandria database", "space_group": "Pmmm", "cell": {"a": 3.048, "b": 4.333, "c": 8.387}, "sites": [["Ti", "1a", 0, 0, 0], ["Ti", "1c", 0, 0, 0.5], ["Ti", "2r", 0, 0.5, 0.2337], ["Mn", "1f", 0.5, 0.5, 0], ["Mn", "2s", 0.5, 0, 0.2509], ["Ga", "1h", 0.5, 0.5, 0.5]]}}, "notes_on_the_results": {"notes": ["The hull is built from a list of measured and predicted phases of these elements, in the same method. Most of those were relaxed by a learned potential and then loosely by DFT, which in a few left the potential's cell as it was. Where a further search of such a phase's structure and magnetic order ended lower and lowers the hull, that result counts.", "Another structure of this formula, one built by analogy with a form of Ti₄Mn₃Fe, in space group P4/mmm, lies 27 meV per atom below the crystal. That structure has a formation energy of −0.248 eV per atom and 14.1 Å³ per atom, and is listed with 8 atoms in its primitive cell. On its own mesh of k-points, that structure's gap is zero in r²SCAN.", "The magnetic order is undecided, since the lowest states are too close to rank with confidence."]}, "run_times": {"relaxation_and_ground_state": ["The learned potential PET-OMat, first guess at the structure, which DFT may not use (8 atoms): 8 s on 4 vCPUs (Intel Xeon).", "r²SCAN single point, 4 runs (8 atoms, spin-polarised): from 26 s (80 k-points) to 59 s (384 k-points, light settings) on 4 vCPUs (AMD EPYC), summing to 3.2 min.", "r²SCAN single point, 11 runs (16 atoms, spin-polarised): from 51 s (216 k-points, light settings) to 6.0 min (224 k-points, light settings) on 16 vCPUs (AMD EPYC), summing to 32 min.", "r²SCAN relaxation, 2 runs (8 atoms, spin-polarised): 16 s (378 k-points, 7 steps) and 31 s (288 k-points, 12 steps) on 16 vCPUs (AMD EPYC).", "r²SCAN single point, 14 runs (8 atoms, light settings): from 10 s (420 k-points) to 36 s (420 k-points, spin-polarised) on 4 vCPUs (AMD EPYC), summing to 5.2 min.", "r²SCAN single point, 9 runs (spin-polarised): from 14 s (16 atoms, 216 k-points, light settings) to 35 s (16 atoms, 192 k-points, light settings) on 16 vCPUs (AMD EPYC), summing to 3.0 min.", "r²SCAN relaxation (16 atoms, 180 k-points, spin-polarised, 9 steps): 4.2 min on 16 vCPUs (AMD EPYC).", "r²SCAN single point with band energies (8 atoms, 704 k-points, bands at 336 k-points, spin-polarised): 16 s on 16 vCPUs (AMD EPYC).", "Together these used 11 vCPU-hours."]}}